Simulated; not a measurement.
{"formula": "Pd4SnSb12", "space_group": "Im-3", "property": "Mössbauer parameters", "of": {"nucleus": "119Sn"}, "method": {"name": "r²SCAN+rVV10", "program": "dft", "known_error": "In our tests its isomer shifts missed 27 measured ones by 0.12 mm/s on average, and its splittings were typically a quarter off, and too large for tin(II)."}, "notes": ["The parameters are for atoms at rest. Velocities are for the γ ray of 23.87 keV.", "The isomer shift is against CaSnO₃ or SnO₂, from the density at the nucleus by a straight line that is fitted to the measured shifts of 27 sites. How well it ranks similar crystals hasn't been tested.", "The values leave out spin–orbit coupling."], "structure": {"cell": {"a": 9.491}, "sites": [["Pd", "8c", 0.25, 0.25, 0.25], ["Sn", "2a", 0, 0, 0], ["Sb", "24g", 0, 0.1523, 0.3408]], "relaxed_in": "r²SCAN+rVV10", "starting_structure": "a calculated one from the Alexandria database"}, "values": {"sites": {"Sn": {"isomer_shift_mm_per_s": 3.19, "quadrupole_splitting_mm_per_s": 0}}}, "ground_state": {"method": "r²SCAN+rVV10", "program": "dft", "energy_above_hull_meV_per_atom": 69, "magnetic_order": "none"}, "notes_on_the_results": {"notes": ["By Löwdin's projections, Sn's valence shell holds 1.86 s and 2.11 p electrons. These counts move charge from anions to cations, so they compare only between sites with like neighbours, and to about 0.03 electron. In a few test crystals an s electron was worth about +3.6 mm/s of shift, and a p electron −0.4."]}, "run_times": {"this_property": ["r²SCAN+rVV10 single point with electric field gradients, 2 runs (17 atoms): 21 s (8×8×8 k-mesh) and 21 s (6×6×6 k-mesh) on 16 vCPUs (Intel Xeon).", "r²SCAN+rVV10 single point (17 atoms, 6×6×6 k-mesh): 16 s on 16 vCPUs (Intel Xeon).", "Together these used 15 vCPU-minutes."]}}